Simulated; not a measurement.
{"formula": "SnTe0.5Sb0.5", "space_group": "Fm-3m", "property": "random alloy", "of": {"alloy": "SnTe1-xSbx", "x": 0.5}, "method": {"name": "r²SCAN+rVV10 on a special quasirandom cell of 60 atoms, at 0 K and without the entropy of mixing", "program": "The DFT code, and icet 4.0 for the arrangement", "known_error": "We have no test on such alloys, and in our tests on eight alloys of two metals, the mixing energy missed the measured or fitted one by 17 meV per atom on average, and by 48 in Cu–Au."}, "notes": ["Neither end member was found to have moments, and the cell was calculated without spin.", "The distances are means over each shared site's 6 nearest atoms."], "caution": "Some of these results are doubtful; see the notes after them.", "values": {"mixing_energy_meV_per_atom": 21.8, "interaction_parameter_eV_per_shared_site": 0.174, "formation_energy_eV_per_atom": -0.124, "density_g_per_cm3": 6.8, "volume_Å3_per_atom": 29.71, "volume_above_vegards_law_percent": -1.0, "mean_nearest_neighbour_distances_Å": {"Sn–Te": 3.13, "Sn–Sb": 3.06}}, "structure": {"cell": {"a": 6.195}, "sites": [["Sn", "4a", 0, 0, 0], [{"Te": 0.5, "Sb": 0.5}, "4b", 0.5, 0.5, 0.5]], "relaxed_in": "r²SCAN+rVV10", "starting_structure": "one between the relaxed SnTe and SnSb, both begun in the structure of SnTe, which is a measured one from the Crystallography Open Database"}, "ground_state": {"method": "r²SCAN+rVV10", "program": "dft", "energy_above_hull_meV_per_atom": 25}, "notes_on_the_results": {"notes": ["By a learned potential, SnSb would distort in this structure and gain 16 meV per atom. Its energy and volume leave that out, while the alloy's cell was free to distort, so the mixing energy may be too low, and the departure from Vegard's law may be the distortion's.", "Among measured and predicted phases the hull is of SnTe (Fm-3m) and SnSb (C2/m), and lies 3 meV per atom below the end members in this structure, from which the mixing energy is taken.", "The mixing energy takes the end members on the cell's own k-points, and would be 21.9 meV per atom with them on their usual meshes. In our tests on small cells of metals, the k-points left errors of up to 4 meV per atom in the mixing energy.", "The structure is the supercell's average, in SnTe's symmetry, and the atoms lie up to 0.15 Å from its sites. A learned potential took the relaxation's first steps, and DFT finished it.", "The formation energy is relative to grey Sn, trigonal Te and rhombohedral Sb."]}, "run_times": {"this_property": ["r²SCAN+rVV10 single point, 7 runs (2 atoms): from 4 s (5×5×5 k-mesh, spin-polarised) to 16 s (1,920 k-points) on 4 vCPUs (AMD EPYC), summing to 53 s.", "r²SCAN+rVV10 single point (60 atoms, 4×4×4 k-mesh): 5.1 min on 16 vCPUs (AMD EPYC).", "r²SCAN+rVV10 relaxation, 3 runs (2 atoms, 4 steps): from 5 s (7×7×7 k-mesh) to 11 s (16×16×16 k-mesh) on 4 vCPUs (AMD EPYC), summing to 23 s.", "r²SCAN+rVV10 relaxation (60 atoms, 3×3×3 k-mesh, 6 steps): 5.1 min on 16 vCPUs (AMD EPYC).", "r²SCAN+rVV10 single point with band energies, 4 runs (2 atoms): from 4 s (7×7×7 k-mesh, bands at 11 k-points) to 7 s (7×7×7 k-mesh, bands at 377 k-points) on 4 vCPUs (AMD EPYC), summing to 22 s.", "r²SCAN+rVV10 single point with density of states (2 atoms, 13×13×13 k-mesh): 5 s on 4 vCPUs (AMD EPYC).", "r²SCAN+rVV10+SOC single point with density of states (2 atoms, 13×13×13 k-mesh): 10 s on 16 vCPUs (AMD EPYC).", "r²SCAN+rVV10+SOC single point with band energies (2 atoms, 13×13×13 k-mesh, bands at 9 k-points): 10 s on 4 vCPUs (AMD EPYC).", "r²SCAN+rVV10+SOC single point with band energies (2 atoms, 13×13×13 k-mesh, with a search for the band edges over many further k-points): 6 s on 16 vCPUs (AMD EPYC).", "The learned potential PET-MAD, first guess at the structure, which DFT may not use (2 atoms): 8 s on 4 vCPUs (Intel Xeon).", "The learned potential PET-MAD, relaxations of the shaken end members, with the choice of their supercell (60 atoms): 72 s on 4 vCPUs (AMD EPYC).", "icet and the learned potential PET-MAD, search for a special quasirandom structure, and its relaxation to start DFT from (60 atoms): 43 s on 4 vCPUs (AMD EPYC).", "Together these used 3.0 vCPU-hours.", "Of these, the runs added for a random alloy's supercell (methods run: r²SCAN+rVV10, a learned potential) used 3.0 vCPU-hours.", "A calculation may also rest on runs that weren't added for it.", "Its runs, timed or not, include those on its pure end members."]}}